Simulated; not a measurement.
{"formula": "SbI3", "space_group": "R-3", "property": "Bader charges", "method": {"name": "r²SCAN+rVV10, with Bader's analysis of the density", "program": "our DFT code", "known_error": "In our tests on over 100 crystals, our DFT code's and VASP's mean charges of an element differed by 0.01 e in the median, and by about 0.3 e at most, in perchlorates, where our DFT code's match a calculation with all the electrons."}, "notes": ["A Bader charge is not an oxidation state: in a salt it's usually smaller, and in an alloy it also counts how the atoms share the space.", "Our own script averages the atoms' charges, and gives any maximum of the density on a bond between two like atoms of a non-metal or metalloid to those atoms.", "The values leave out spin–orbit coupling.", "The remaining notes are on the crystal's structure and ground state.", "The gap of a halide in r²SCAN+rVV10 is typically 25 to 35% too narrow, by our tests.", "With spin–orbit coupling a gap in r²SCAN+rVV10 is usually too narrow, so it needn't be nearer the real one than the gap without."], "values": {"mean_charges_e": {"Sb": 1.05, "I": -0.35}, "mean_basin_volumes_Å3": {"Sb": 23.0, "I": 47.0}}, "structure": {"cell": {"a": 7.424, "c": 20.703}, "sites": [["Sb", "6c", 0, 0, 0.1683], ["I", "18f", 0.0058, 0.3366, 0.919]], "relaxed_in": "r²SCAN+rVV10", "starting_structure": "a measured one from the Crystallography Open Database"}, "ground_state": {"method": "r²SCAN+rVV10", "program": "our DFT code", "energy_above_hull_meV_per_atom": 0, "magnetic_order": "none"}, "run_times": {"this_property": ["Our DFT code, r²SCAN+rVV10 single point with Bader charges (8 atoms, 5×5×5 k-mesh): 26 s on 4 vCPUs (AMD EPYC)."]}}